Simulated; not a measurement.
{"formula": "Ti2InGa", "space_group": "P4/mmm", "property": "orbital make-up of the electronic states", "method": {"name": "r²SCAN, with Löwdin's projections of the states", "program": "our DFT code", "known_error": "In our tests on 61 crystals, our DFT code and VASP agreed within 0.05 eV on a centre and 1 point on a share nine times in ten, but another choice of orbitals often changes a share by 10 to 60% of itself, and typically moves a centre by 0.1 eV, or by 0.3 for an early metal's d and 0.7 for a metal's p."}, "notes": ["Our DFT code projects the states on free atoms' orbitals, made orthogonal by Löwdin's method, and our own script averages over energy, so counts and shares are approximate.", "A shell's centre is the mean energy of the middle 80% of its filled states, over all its element's atoms, and its marks are the means around their 10% and 90% points. Its count includes its share of the bonds, so a formally empty shell has one too.", "Energies are from the Fermi level, and states are counted down to −17 eV. A shell may have gaps between its marks, so its centre is a mean and needn't be a level. Weight in a distant band can pull a mark far out, and the centre too.", "Densities of states are of both spins, and are converged to about 5%, except beside narrow peaks and in dips. Those at the Fermi level are averaged over about 0.1 eV, so beside a steep edge they take in its tail.", "The rest of the states lies in shells that aren't named, such as most elements' outer s, or in no orbital, as between the atoms. Most metals' empty p shells aren't projected on, so their neighbours' counts and shares take in part of that weight.", "These states are calculated without spin–orbit coupling, which would split In 5p."], "caution": "The crystal's structure or ground state is in some doubt; see the notes after the results.", "structure": {"cell": {"a": 4.079, "c": 4.137}, "sites": [["Ti", "2e", 0, 0.5, 0.5], ["In", "1a", 0, 0, 0], ["Ga", "1c", 0.5, 0.5, 0]], "relaxed_in": "r²SCAN", "starting_structure": "a calculated one from the Alexandria database"}, "values": {"filled_shells": {"Ti 3d": {"electrons_per_atom": 2.9, "centre_eV": -1.32, "lower_mark_eV": -4.1, "upper_mark_eV": -0.2}, "In 5s": {"electrons_per_atom": 1.1, "centre_eV": -6.42, "lower_mark_eV": -9.3, "upper_mark_eV": -3.0}, "In 5p": {"electrons_per_atom": 2.4, "centre_eV": -3.29, "lower_mark_eV": -7.7, "upper_mark_eV": -1.0}, "Ga 4s": {"electrons_per_atom": 1.1, "centre_eV": -6.83, "lower_mark_eV": -9.3, "upper_mark_eV": -3.2}, "Ga 4p": {"electrons_per_atom": 2.5, "centre_eV": -3.09, "lower_mark_eV": -7.1, "upper_mark_eV": -1.0}}, "states_at_the_fermi_level_per_eV_per_atom": 0.63, "mean_states_per_eV_per_atom_in_ranges_from_the_fermi_level": {"−1.5 to 0 eV": 0.75, "−0.3 to 0 eV": 0.73, "0 to 0.3 eV": 0.62, "0 to 1.5 eV": 0.76}, "shares_at_the_fermi_level_percent": {"Ti 3d": 84, "Ga 4p": 5, "In 5p": 5, "the rest": 5}, "states_at_the_fermi_level_per_eV_per_atom_of_its_element": {"Ti 3d": 1.07, "In 5s": 0.007, "In 5p": 0.13, "Ga 4s": 0.009, "Ga 4p": 0.14}}, "ground_state": {"method": "r²SCAN", "program": "our DFT code", "energy_above_hull_meV_per_atom": 64, "magnetic_order": "none"}, "notes_on_the_results": {"notes": ["Within 1.5 eV of the Fermi level the density of states, per eV and atom and averaged over about 0.1 eV, is highest (1.32) at the upper end of that range. Within 1.5 eV of the Fermi level it is lowest (0.43) at −1.15 eV.", "The remaining notes are on the crystal's structure and ground state.", "Another structure of this formula, one from OQMD in space group P4/mmm too but with its atoms arranged differently, lies 40 meV per atom below the crystal."]}, "run_times": {"this_property": ["Our DFT code, r²SCAN single point with density of states (4 atoms, 9×9×9 k-mesh, 16×16×16 k-mesh for the density of states): 30 s on 4 vCPUs (Intel Xeon)."]}}